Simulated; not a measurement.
{"molecule": "Mo(NtBu)2(OH)2", "what": "How bis(tert-butylimido)dihydroxomolybdenum ionises, takes up an electron and breaks into ions, in the gas", "formula": "C8H20MoN2O2", "ligands": {"NtBu": "tert-butylimido", "OH": "hydroxo"}, "about": "Each species is calculated as one molecule in vacuum, in its lowest form found. Molecules are chosen to fill series, and some have never been made.", "series": ["The ions of Mo(NtBu)2X2, in the gas", "The ions of Mo(NtBu)ₙ(OH)2, in the gas", "The ions of Mo(NtBu)2(OH)ₙ, in the gas", "Ions by the loss of NtBu from Mo(NtBu)2X2, in the gas", "Ions by the loss of NtBu from Mo(NtBu)2(OH)ₙ, in the gas", "Ions by the loss of X from Mo(NtBu)2X2, in the gas", "Ions by the loss of OH from Mo(NtBu)ₙ(OH)2, in the gas"], "method": {"program": "PySCF 2.15.1, with density fitting. Our own code converges most of its orbitals, by direct minimisation, moves the atoms, and does some of its sums in a faster order.", "structures": "Relaxed in ωB97X-D3(BJ) and def2-TZVP (def2-SVP on C and H past 12 atoms), with core potentials beyond Kr, and with diffuse s and p functions for an anion. Differences of its forces gave the harmonic vibrations. Hirshfeld's charges and spins rest on spherical, spin-restricted Hartree–Fock atoms in their ground configurations, with fractional fillings.", "search": "A neutral's shapes, conformers and spins were searched with the learned potential OrbMol-v2, and then with DFT. Each ion was relaxed in its likely spins, first in def2-SVP, from the neutral's structure, from forms that the potential proposed and, with up to 8 atoms, from stretched and bent ones. It's the lowest form that any start reached, even if its bonds changed. Other isomers weren't searched for, and may lie lower.", "energies": "Differences of single points on those structures, with all electrons and scalar relativity (X2C), in x2c-TZVPPall with diffuse s, p and d functions (on H, x2c-TZVPall with a diffuse s). Each electronic state is the lowest found in ωB97X-D3(BJ), and the other methods start from it. Open shells are unrestricted, and so is a singlet where that was found to lower it. The main method is ωB97M-V, whose VV10 term is added after convergence, and B2GP-PLYP is a double hybrid. Each species has the spin that is lowest in ωB97M-V, unless all three other functionals put another lower. PBE0, and r²SCAN more so, tend to spread a hole or an extra electron too widely, which makes such ions too stable. An anion counts only if it holds its electron, in ωB97M-V and at its own structure, since the energy of one that doesn't depends on the basis.", "shared_terms": "Every method's value includes the same spin–orbit shift, from two-component X2C with Boettger's screening, in a split-valence basis, with 30% exact and 70% non-collinear Slater exchange, whose spin part is scaled where a transition metal's spin would otherwise change. In tests that scaling itself lowered a state by up to 0.14 eV (2% of an ionisation energy), and which states had it isn't recorded. The shift can also miss much of a degenerate level's lowering, which matters most in small radicals of heavy metals. Adiabatic values and thresholds are for 0 K, with the same unscaled zero-point energies. Vertical ones have none. An affinity is positive where the anion lies below the neutral.", "neutrals_whose_search_was_refined_in_PBE0-D3(BJ)_in_dft": ["Mo(NtBu)2(OH)2", "Mo(NtBu)2(OH)", "OH"]}, "checks_against_measurements": ["On 24 measured vertical ionisation energies of transition metals' compounds (d⁰ and d¹⁰ halides and oxides, metallocenes and two carbonyls), ωB97M-V is off by a mean of 0.22 eV (2.3%), which passes the limit of 5% that was set beforehand, as do its trends. It had no case like this one, so this counts as unchecked.", "On 23 measured adiabatic ionisation energies of transition metals' compounds (small oxides, carbonyls, Cp compounds and three monofluorides), ωB97M-V is off by a mean of 0.22 eV (2.9%), which passes the limit of 5% that was set beforehand, as do its trends. It had no case like this one, so this counts as unchecked.", "On 36 measured adiabatic electron affinities of transition metals' compounds (mostly oxides and carbonyls, with only two halides), ωB97M-V is off by a mean of 0.20 eV (9.8%), which passes the limit of 12% that was set beforehand, as do its trends. It had no case like this one, so this counts as unchecked.", "On 14 measured vertical detachment energies (two thirds of them of metal halides' closed-shell anions), ωB97M-V is off by a mean of 0.13 eV (2.7%), but that is too few to judge. It gave no value for 1 more. Its mean signed error is -2.0%, and its largest is 0.22 eV. Its differences between related molecules are 17% off, and 5 of the 5 that are clearly not zero have the right sign. The other methods' mean errors are PBE0-D3(BJ) 11.1% on 14, r²SCAN-D4 15.0% on 14, B2GP-PLYP-D3(BJ) 5.4% on 14, CCSD(T) 1.2% on 14.", "On 16 measured thresholds of dissociative ionisation (of halomethanes, three hydrides and three carbonyls), ωB97M-V is off by a mean of 0.25 eV (2.1%), which passes the limit of 3% that was set beforehand, as do its trends. It had no case like this one, so this counts as unchecked.", "Vertical affinities and the other thresholds have no check of their own."], "check_of_the_search": "120 of these molecules, of up to 25 atoms, were drawn at random and calculated again from other starts, with twice the search. Of 63 main-group ones, 59 kept their ionisation energies and adiabatic affinity within 0.05 eV (about 0.5% of an ionisation energy), and in 1 a value changed by over 0.2 eV or only one search found the ion. Of 57 with a transition metal, 54 kept their ionisation energies and adiabatic affinity within 0.05 eV (about 0.5% of an ionisation energy), and in none a value changed by over 0.2 eV or only one search found the ion.", "check_in_a_second_code": "Psi4 1.11 repeated ωB97M-V's single points for 56 small molecules drawn at random, from its own first guess and with no search for the electronic state. Of 99 adiabatic ionisation energies and affinities, 88 agree within 0.02 eV (about 0.2% of an ionisation energy, or 1% of an affinity), and 9 differ by over 0.1 eV. In 8 of those Psi4's total energies are the higher, as they would be if it stopped in a higher state. The median difference is 0.3 meV. ", "doubts": ["Some of these results are doubtful; see the notes after them."], "ionisation": {"vertical_ionisation_energy": {"eV": {"ωB97M-V": 8.55, "PBE0-D3(BJ)": 8.27, "r²SCAN-D4": 8.09, "B2GP-PLYP-D3(BJ)": 8.93}, "agreement": "They agree on its sign, and span 0.84 eV (10% of ωB97M-V's).", "of_which_eV": {"spin–orbit": 0.0}}, "adiabatic_ionisation_energy": {"eV": {"ωB97M-V": 7.63, "PBE0-D3(BJ)": 7.41, "r²SCAN-D4": 7.31, "B2GP-PLYP-D3(BJ)": 8.03}, "agreement": "They agree on its sign, and span 0.72 eV (9% of ωB97M-V's).", "of_which_eV": {"zero-point": -0.08, "spin–orbit": 0.0}}, "the_ion's_relaxation_from_the_neutral's_structure_in_ωB97M-V_eV": -0.84, "the_orbital_that_is_emptied_in_ωB97M-V": {"percent_on": {"N 2p": 70, "C 2p": 11, "Mo 4d": 6, "O 2p": 5}, "rms_radius_Å": 2.1, "without_that_electron_it_is_a": "doublet"}}, "attachment": {"adiabatic_electron_affinity": {"eV": {"ωB97M-V": 0.86, "PBE0-D3(BJ)": 0.7, "r²SCAN-D4": 0.66, "B2GP-PLYP-D3(BJ)": 0.44}, "agreement": "They agree on its sign, and span 0.42 eV (49% of ωB97M-V's).", "of_which_eV": {"zero-point": 0.09, "spin–orbit": 0.0}}, "anion's_vertical_detachment_energy": {"eV": {"ωB97M-V": 1.98, "PBE0-D3(BJ)": 1.83, "r²SCAN-D4": 1.66, "B2GP-PLYP-D3(BJ)": 1.48}, "agreement": "They agree on its sign, and span 0.50 eV (25% of ωB97M-V's).", "of_which_eV": {"spin–orbit": 0.0}}, "the_extra_electron's_orbital_in_the_relaxed_anion_in_ωB97M-V": {"percent_on": {"Mo 4d": 66, "N 2p": 9, "Mo 5s": 7, "O 2p": 7, "beyond the free atoms' filled and partly filled shells": 4}, "rms_radius_Å": 1.6, "without_that_electron_it_is_a": "singlet"}, "notes": ["At the neutral's structure, Mo(NtBu)2(OH)2⁻ isn't bound in these calculations, so no vertical affinity is given."]}, "breaking": {"a_threshold_is": "The least energy that an electron has to bring, for two parts at rest in their lowest forms. An ion can appear later than that, since no barrier or rate of breaking is calculated, and attachment happens only at the molecule's resonances, which aren't calculated either. A negative threshold means that the step gives out energy. To break a bond into neutrals or an ion pair, an electron usually has to excite the molecule first, which can take several eV more than the energy given. Only the breaks that are listed were calculated, and another, such as one within a ligand or the loss of H2 or HX, may need less.", "breaks": [{"parts": [{"species": "Mo(NtBu)(OH)2", "name": "(tert-butylimido)dihydroxomolybdenum", "spins": {"Mo(NtBu)(OH)2": "singlet", "Mo(NtBu)(OH)2⁺": "doublet", "Mo(NtBu)(OH)2⁻": "doublet"}, "in_ωB97M-V_eV": {"adiabatic ionisation energy": 6.8, "adiabatic electron affinity": 0.92}}, {"species": "NtBu", "name": "tert-butylnitrene", "spins": {"NtBu": "triplet", "NtBu⁺": "doublet", "NtBu⁻": "doublet"}, "in_ωB97M-V_eV": {"adiabatic ionisation energy, to NtBu⁺ (rearranged)": 6.0, "adiabatic electron affinity": 0.28}, "notes": ["NtBu⁺ has 1 stretched or broken C–C bond (2.60 Å) and 1 new C–N contact at a bonding distance (1.42 Å)."]}], "thresholds": [{"bond dissociation energy at 0 K": "Mo(NtBu)2(OH)2 → Mo(NtBu)(OH)2 + NtBu", "eV": {"ωB97M-V": 4.37, "PBE0-D3(BJ)": 4.62, "r²SCAN-D4": 4.75, "B2GP-PLYP-D3(BJ)": 5.06}, "agreement": "They agree on its sign, and span 0.69 eV (16% of ωB97M-V's).", "of_which_eV": {"zero-point": -0.16, "spin–orbit": -0.01}}, {"dissociative ionisation": "e⁻ + Mo(NtBu)2(OH)2 → Mo(NtBu)(OH)2⁺ + NtBu + 2 e⁻", "eV": {"ωB97M-V": 11.17, "PBE0-D3(BJ)": 11.16, "r²SCAN-D4": 11.18, "B2GP-PLYP-D3(BJ)": 11.7}, "agreement": "They agree on its sign, and span 0.54 eV (5% of ωB97M-V's).", "of_which_eV": {"zero-point": -0.13, "spin–orbit": 0.0}, "dissociation_energy_of_Mo(NtBu)2(OH)2⁺_into_these_in_ωB97M-V_eV": 3.53}, {"dissociative ionisation": "e⁻ + Mo(NtBu)2(OH)2 → Mo(NtBu)(OH)2 + NtBu⁺ (rearranged) + 2 e⁻", "eV": {"ωB97M-V": 10.37, "PBE0-D3(BJ)": 10.54, "r²SCAN-D4": 10.65, "B2GP-PLYP-D3(BJ)": 11.06}, "agreement": "They agree on its sign, and span 0.69 eV (7% of ωB97M-V's).", "of_which_eV": {"zero-point": -0.16, "spin–orbit": -0.01}, "dissociation_energy_of_Mo(NtBu)2(OH)2⁺_into_these_in_ωB97M-V_eV": 2.74}, {"dissociative attachment": "e⁻ + Mo(NtBu)2(OH)2 → Mo(NtBu)(OH)2⁻ + NtBu", "eV": {"ωB97M-V": 3.45, "PBE0-D3(BJ)": 3.69, "r²SCAN-D4": 3.83, "B2GP-PLYP-D3(BJ)": 4.21}, "agreement": "They agree on its sign, and span 0.76 eV (22% of ωB97M-V's).", "of_which_eV": {"zero-point": -0.21, "spin–orbit": 0.0}, "dissociation_energy_of_Mo(NtBu)2(OH)2⁻_into_these_in_ωB97M-V_eV": 4.31}, {"dissociative attachment": "e⁻ + Mo(NtBu)2(OH)2 → Mo(NtBu)(OH)2 + NtBu⁻", "eV": {"ωB97M-V": 4.09, "PBE0-D3(BJ)": 4.42, "r²SCAN-D4": 4.46, "B2GP-PLYP-D3(BJ)": 4.82}, "agreement": "They agree on its sign, and span 0.73 eV (18% of ωB97M-V's).", "of_which_eV": {"zero-point": -0.24, "spin–orbit": -0.01}, "dissociation_energy_of_Mo(NtBu)2(OH)2⁻_into_these_in_ωB97M-V_eV": 4.95}, {"ion pair": "e⁻ + Mo(NtBu)2(OH)2 → Mo(NtBu)(OH)2⁻ + NtBu⁺ (rearranged) + e⁻", "eV": {"ωB97M-V": 9.45, "PBE0-D3(BJ)": 9.61, "r²SCAN-D4": 9.73, "B2GP-PLYP-D3(BJ)": 10.21}, "agreement": "They agree on its sign, and span 0.76 eV (8% of ωB97M-V's).", "of_which_eV": {"zero-point": -0.21, "spin–orbit": 0.0}}]}, {"parts": [{"species": "Mo(NtBu)2(OH)", "name": "bis(tert-butylimido)(hydroxo)molybdenum", "spins": {"Mo(NtBu)2(OH)": "doublet", "Mo(NtBu)2(OH)⁺": "singlet", "Mo(NtBu)2(OH)⁻": "singlet"}, "in_ωB97M-V_eV": {"adiabatic ionisation energy": 7.1, "adiabatic electron affinity": 1.43}}, {"species": "OH", "name": "hydroxyl radical", "spins": {"OH": "doublet", "OH⁺": "triplet", "OH⁻": "singlet"}, "in_ωB97M-V_eV": {"adiabatic ionisation energy": 12.98, "adiabatic electron affinity": 1.7}}], "thresholds": [{"bond dissociation energy at 0 K": "Mo(NtBu)2(OH)2 → Mo(NtBu)2(OH) + OH", "eV": {"ωB97M-V": 4.29, "PBE0-D3(BJ)": 4.3, "r²SCAN-D4": 4.42, "B2GP-PLYP-D3(BJ)": 4.57}, "agreement": "They agree on its sign, and span 0.28 eV (7% of ωB97M-V's).", "of_which_eV": {"zero-point": -0.16, "spin–orbit": 0.0}}, {"dissociative ionisation": "e⁻ + Mo(NtBu)2(OH)2 → Mo(NtBu)2(OH)⁺ + OH + 2 e⁻", "eV": {"ωB97M-V": 11.39, "PBE0-D3(BJ)": 11.24, "r²SCAN-D4": 11.28, "B2GP-PLYP-D3(BJ)": 11.2}, "agreement": "They agree on its sign, and span 0.19 eV (2% of ωB97M-V's).", "of_which_eV": {"zero-point": -0.12, "spin–orbit": 0.0}, "dissociation_energy_of_Mo(NtBu)2(OH)2⁺_into_these_in_ωB97M-V_eV": 3.76}, {"dissociative ionisation": "e⁻ + Mo(NtBu)2(OH)2 → Mo(NtBu)2(OH) + OH⁺ + 2 e⁻", "eV": {"ωB97M-V": 17.27, "PBE0-D3(BJ)": 17.25, "r²SCAN-D4": 17.41, "B2GP-PLYP-D3(BJ)": 17.5}, "agreement": "They agree on its sign, and span 0.25 eV (1% of ωB97M-V's).", "of_which_eV": {"zero-point": -0.2, "spin–orbit": 0.0}, "dissociation_energy_of_Mo(NtBu)2(OH)2⁺_into_these_in_ωB97M-V_eV": 9.63}, {"dissociative attachment": "e⁻ + Mo(NtBu)2(OH)2 → Mo(NtBu)2(OH)⁻ + OH", "eV": {"ωB97M-V": 2.86, "PBE0-D3(BJ)": 3.11, "r²SCAN-D4": 3.27, "B2GP-PLYP-D3(BJ)": 3.27}, "agreement": "They agree on its sign, and span 0.41 eV (14% of ωB97M-V's).", "of_which_eV": {"zero-point": -0.23, "spin–orbit": 0.0}, "dissociation_energy_of_Mo(NtBu)2(OH)2⁻_into_these_in_ωB97M-V_eV": 3.72}, {"dissociative attachment": "e⁻ + Mo(NtBu)2(OH)2 → Mo(NtBu)2(OH) + OH⁻", "eV": {"ωB97M-V": 2.58, "PBE0-D3(BJ)": 2.72, "r²SCAN-D4": 2.81, "B2GP-PLYP-D3(BJ)": 2.84}, "agreement": "They agree on its sign, and span 0.26 eV (10% of ωB97M-V's).", "of_which_eV": {"zero-point": -0.16, "spin–orbit": 0.0}, "dissociation_energy_of_Mo(NtBu)2(OH)2⁻_into_these_in_ωB97M-V_eV": 3.45}, {"ion pair": "e⁻ + Mo(NtBu)2(OH)2 → Mo(NtBu)2(OH)⁺ + OH⁻ + e⁻", "eV": {"ωB97M-V": 9.69, "PBE0-D3(BJ)": 9.66, "r²SCAN-D4": 9.67, "B2GP-PLYP-D3(BJ)": 9.46}, "agreement": "They agree on its sign, and span 0.23 eV (2% of ωB97M-V's).", "of_which_eV": {"zero-point": -0.12, "spin–orbit": 0.0}}]}], "notes": ["In ωB97M-V the lowest dissociative ionisation here is e⁻ + Mo(NtBu)2(OH)2 → Mo(NtBu)(OH)2 + NtBu⁺ (rearranged) + 2 e⁻, at 10.37 eV. It's the lowest in the other methods too.", "Of the thresholds given, the lowest whose ion keeps its own bonds is e⁻ + Mo(NtBu)2(OH)2 → Mo(NtBu)(OH)2⁺ + NtBu + 2 e⁻, at 11.17 eV.", "In ωB97M-V the lowest dissociative attachment here is e⁻ + Mo(NtBu)2(OH)2 → Mo(NtBu)2(OH) + OH⁻, at 2.58 eV. It's the lowest in the other methods too."]}, "structures": [{"species": "Mo(NtBu)2(OH)2", "spin": "singlet", "in_ωB97X-D3(BJ)": {"parts": [{"part": "Mo", "count": 1, "Hirshfeld_charge_e": 0.83}, {"part": "NtBu", "count": 2, "distances_Å": {"Mo–N": 1.718}, "Hirshfeld_charge_e": -0.2}, {"part": "OH", "count": 2, "distances_Å": {"Mo–O": 1.911}, "Hirshfeld_charge_e": -0.21}], "angles_degrees": {"N–Mo–N": [112], "N–Mo–O": [107, 109], "O–Mo–O": [114]}, "zero_point_energy_eV": 7.678, "atoms_Å": "Mo 0.000 0.000 0.000; C -2.280 -0.649 -2.995; C -2.672 -0.096 -1.618; C -3.453 1.217 -1.773; C -3.505 -1.120 -0.836; N -1.458 0.199 -0.887; H -1.661 0.081 -3.537; H -1.700 -1.577 -2.886; H -3.179 -0.865 -3.595; H -2.846 1.962 -2.309; H -3.714 1.628 -0.786; H -4.384 1.049 -2.338; H -2.952 -2.063 -0.726; H -4.451 -1.331 -1.359; H -3.738 -0.738 0.170; C 1.532 -3.667 0.864; C 0.179 -3.093 0.418; C -0.904 -3.415 1.456; C -0.204 -3.646 -0.960; N 0.317 -1.654 0.339; H 1.822 -3.249 1.839; H 1.477 -4.763 0.953; H 2.316 -3.416 0.132; H -0.633 -2.990 2.435; H -1.869 -2.984 1.151; H -1.023 -4.505 1.565; H -1.174 -3.241 -1.283; H -0.279 -4.745 -0.930; H 0.553 -3.368 -1.710; O -0.174 0.891 1.682; H -0.837 1.586 1.754; O 1.413 0.688 -1.086; H 2.256 0.223 -1.071"}}, {"species": "Mo(NtBu)2(OH)2⁺", "spin": "doublet", "⟨S²⟩_in_ωB97M-V": 0.82, "starts_relaxed": {"by the learned potential": 40, "by DFT": 3}, "in_ωB97X-D3(BJ)": {"parts": [{"part": "Mo", "count": 1, "Hirshfeld_charge_e": 0.95, "Hirshfeld_spin": -0.22}, {"part": "NtBu", "count": 1, "distances_Å": {"Mo–N": 1.727}, "Hirshfeld_charge_e": 0.13, "Hirshfeld_spin": 0.57}, {"part": "NtBu", "count": 1, "distances_Å": {"Mo–N": 1.754}, "Hirshfeld_charge_e": 0.13, "Hirshfeld_spin": 0.67}, {"part": "OH", "count": 2, "distances_Å": {"Mo–O": 1.847}, "Hirshfeld_charge_e": -0.11, "Hirshfeld_spin": -0.01}], "angles_degrees": {"N–Mo–N": [97], "N–Mo–O": [112], "O–Mo–O": [111]}, "zero_point_energy_eV": 7.602, "atoms_Å": "Mo 0.000 0.000 0.000; C -1.498 -0.537 -3.614; C -2.122 0.071 -2.352; C -2.540 1.533 -2.565; C -3.305 -0.777 -1.844; N -1.142 0.038 -1.294; H -0.626 0.048 -3.940; H -1.186 -1.577 -3.435; H -2.238 -0.532 -4.428; H -1.682 2.144 -2.881; H -2.965 1.959 -1.645; H -3.304 1.580 -3.355; H -2.988 -1.812 -1.647; H -4.085 -0.793 -2.619; H -3.731 -0.346 -0.927; C -0.351 -2.344 3.017; C -1.314 -2.269 1.812; C -2.721 -1.846 2.256; C -1.330 -3.594 1.037; N -0.781 -1.246 0.957; H -0.316 -1.385 3.554; H -0.719 -3.117 3.707; H 0.664 -2.617 2.694; H -2.691 -0.886 2.792; H -3.391 -1.750 1.388; H -3.137 -2.609 2.930; H -1.983 -3.522 0.154; H -1.718 -4.393 1.685; H -0.317 -3.870 0.711; O 0.084 1.614 0.894; H -0.517 2.292 1.222; O 1.678 -0.515 -0.573; H 2.065 -1.132 -1.205"}}, {"species": "Mo(NtBu)2(OH)2⁻", "spin": "doublet", "⟨S²⟩_in_ωB97M-V": 0.76, "starts_relaxed": {"by the learned potential": 40, "by DFT": 3}, "in_ωB97X-D3(BJ)": {"parts": [{"part": "Mo", "count": 1, "Hirshfeld_charge_e": 0.66, "Hirshfeld_spin": 0.86}, {"part": "NtBu", "count": 1, "distances_Å": {"Mo–N": 1.753}, "Hirshfeld_charge_e": -0.46, "Hirshfeld_spin": 0.01}, {"part": "NtBu", "count": 1, "distances_Å": {"Mo–N": 1.771}, "Hirshfeld_charge_e": -0.5, "Hirshfeld_spin": 0.01}, {"part": "OH", "count": 1, "distances_Å": {"Mo–O": 1.987}, "Hirshfeld_charge_e": -0.36, "Hirshfeld_spin": 0.05}, {"part": "OH", "count": 1, "distances_Å": {"Mo–O": 2.015}, "Hirshfeld_charge_e": -0.35, "Hirshfeld_spin": 0.06}], "angles_degrees": {"N–Mo–N": [114], "N–Mo–O": [114, 115], "O–Mo–O": [83]}, "zero_point_energy_eV": 7.593, "atoms_Å": "Mo 0.000 0.000 0.000; C -3.017 1.754 -1.644; C -2.985 0.348 -1.018; C -3.936 0.296 0.190; C -3.418 -0.696 -2.063; N -1.655 0.056 -0.573; H -2.696 2.498 -0.899; H -2.312 1.801 -2.489; H -4.027 2.019 -2.006; H -3.608 1.020 0.952; H -3.908 -0.707 0.645; H -4.976 0.527 -0.102; H -2.721 -0.680 -2.917; H -4.440 -0.500 -2.435; H -3.388 -1.705 -1.622; C 1.338 -3.823 -0.228; C 0.262 -3.033 0.539; C 0.306 -3.420 2.028; C -1.125 -3.367 -0.036; N 0.552 -1.629 0.423; H 2.336 -3.582 0.171; H 1.176 -4.913 -0.151; H 1.321 -3.538 -1.293; H 1.291 -3.168 2.452; H -0.455 -2.850 2.583; H 0.120 -4.500 2.174; H -1.896 -2.777 0.484; H -1.360 -4.443 0.065; H -1.167 -3.087 -1.100; O 0.449 1.377 1.359; H 1.117 1.954 0.965; O 1.317 1.040 -1.115; H 1.493 0.626 -1.964"}}], "notes_on_the_results": {"doubts": ["ωB97M-V lies 0.33 eV outside the other functionals' range for e⁻ + Mo(NtBu)2(OH)2 → Mo(NtBu)(OH)2 + NtBu⁻, so the main value is unsure. In smaller compounds of transition metals where it did so, CCSD(T) usually lay towards the others.", "In the reference determinant of B2GP-PLYP-D3(BJ), Mo(NtBu)2(OH)2⁺ is a mixture of spins (⟨S²⟩ is 1.01, against 0.75 for a pure doublet), which makes B2GP-PLYP-D3(BJ) less sure.", "The methods disagree on the spin of Mo(NtBu)(OH)2: the triplet is lower in PBE0-D3(BJ) and r²SCAN-D4, by up to 0.09 eV. The relaxed Mo(NtBu)(OH)2 is taken as the singlet in every method.", "In the reference determinant of B2GP-PLYP-D3(BJ), Mo(NtBu)2(OH)2⁺ at the neutral's structure is a mixture of spins (⟨S²⟩ is 1.01, against 0.75 for a pure doublet), which makes B2GP-PLYP-D3(BJ) less sure."]}, "run_times": ["ωB97X-D3(BJ) relaxations of a neutral species, with its vibrations, and its single points in four functionals and with spin–orbit coupling, and its ions at that structure, its Hartree–Fock orbitals and its dipole in small fields, in PySCF, 2 runs (31 to 33 atoms): 2,699 to 4,550 s each on 16 vCPUs (AMD EPYC).", "search over the ions' shapes, conformers and spins, with the learned potential OrbMol-v2, 4 runs (14 to 33 atoms): 147 to 393 s each on 4 vCPUs (AMD EPYC).", "ωB97X-D3(BJ) relaxations of a cation, with its vibrations, and its single points in four functionals and with spin–orbit coupling, in PySCF, 2 runs (31 to 33 atoms): 3,100 to 5,563 s each on 16 vCPUs (AMD EPYC).", "ωB97X-D3(BJ) relaxations of an anion, with its vibrations, and its single points in four functionals and with spin–orbit coupling, in PySCF, 2 runs (31 to 33 atoms): 2,828 to 6,145 s each on 16 vCPUs (AMD EPYC).", "search over shapes, conformers and spins, with the learned potential OrbMol-v2, 2 runs (14 to 19 atoms): 24 to 66 s each on 4 vCPUs (AMD EPYC, Intel Xeon).", "ωB97X-D3(BJ) relaxations of a neutral species, with its vibrations, and its single points in four functionals and with spin–orbit coupling, and its ions at that structure, its Hartree–Fock orbitals and its dipole in small fields, in PySCF (19 atoms): 2,796 s on 8 vCPUs (AMD EPYC).", "ωB97X-D3(BJ) relaxations of a cation, with its vibrations, and its single points in four functionals and with spin–orbit coupling, in PySCF (19 atoms): 1,858 s on 8 vCPUs (AMD EPYC).", "ωB97X-D3(BJ) relaxations of an anion, with its vibrations, and its single points in four functionals and with spin–orbit coupling, in PySCF (19 atoms): 2,875 s on 8 vCPUs (AMD EPYC).", "ωB97X-D3(BJ) relaxations of a neutral species, with its vibrations, and its single points in four functionals and with spin–orbit coupling, and its ions at that structure, its Hartree–Fock orbitals and its dipole in small fields, in PySCF, 2 runs (2 to 14 atoms): 21 to 732 s each on 4 vCPUs (AMD EPYC).", "ωB97X-D3(BJ) relaxations of a cation, with its vibrations, and its single points in four functionals and with spin–orbit coupling, in PySCF, 2 runs (2 to 14 atoms): 16 to 588 s each on 4 vCPUs (AMD EPYC).", "ωB97X-D3(BJ) relaxations of an anion, with its vibrations, and its single points in four functionals and with spin–orbit coupling, in PySCF, 2 runs (2 to 14 atoms): 16 to 656 s each on 4 vCPUs (AMD EPYC)."]}